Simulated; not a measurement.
{"formula": "Li2NiSnO4", "space_group": "I-4m2", "property": "effective masses", "method": {"name": "r²SCAN+U without spin–orbit coupling or phonons, as the bare bands' conductivity masses, averaged over each edge's carriers at 300 K", "program": "The DFT code and BoltzTraP2 26.3.1", "known_error": "We have no test on magnets, whose masses depend strongly on the functional and the U."}, "notes": ["A carrier's mass is the harmonic mean over directions.", "The distance to the next band is the least at one k-point, among the states within 0.1 eV of the edge.", "The masses are averaged over magnetic domains.", "The moments are held in their order, which a real crystal may have lost at 300 K. Another order, even of nearly the same energy, can halve or double a heavy mass.", "These masses can depend strongly on the U, and with the same U two codes differed by a quarter in one of our tests. Real carriers in such a crystal may hop as small polarons, which are left out.", "The remaining notes are on the crystal's structure and ground state.", "In our tests on oxides of divalent Mn or Ni, the gap in r²SCAN with a U was mostly too narrow, by up to 1.8 eV.", "r²SCAN+U can choose the wrong magnetic order, or give one to a crystal that really has none."], "structure": {"cell": {"a": 4.183, "c": 8.715}, "sites": [["Li", "2a", 0, 0, 0], ["Li", "2c", 0, 0.5, 0.25], ["Ni", "2b", 0, 0, 0.5], ["Sn", "2d", 0, 0.5, 0.75], ["O", "4e", 0, 0, 0.2602], ["O", "4f", 0, 0.5, 0.5186]], "relaxed_in": "r²SCAN+U (U = 2.4 eV on Ni)", "starting_structure": "a calculated one from the Alexandria database"}, "values": {"electron_mass_mₑ": 0.44, "electron_masses_by_direction_mₑ": {"in the ab plane": 0.4, "along c": 0.53}, "electron_density_of_states_mass_mₑ": 0.43, "effective_density_of_conduction_states_at_300_K_per_cm3": 7.1e+18, "distance_to_the_next_conduction_band_of_its_spin_eV": 1.53, "hole_mass_mₑ": 1.5, "hole_masses_by_direction_mₑ": {"in the ab plane": 1.0, "along c": 13}, "hole_density_of_states_mass_mₑ": 3.5, "effective_density_of_valence_states_at_300_K_per_cm3": 1.6e+20, "distance_to_the_next_valence_band_of_its_spin_eV": 0.14}, "ground_state": {"method": "r²SCAN+U", "program": "dft", "energy_above_hull_meV_per_atom": 12, "magnetic_order": "antiferromagnetic"}, "notes_on_the_results": {"notes": ["The magnetic cell is twice as large as the crystal's primitive cell. That folds the bands, so the next band can be the same one, brought from another wavevector."]}, "run_times": {"this_property": ["r²SCAN+U single point with band energies, 7 runs (16 atoms, 7×7×7 k-mesh, spin-polarised): from 20 s (bands at 27 k-points) to 77 s (bands at 294 k-points) on 16 vCPUs (Intel Xeon), summing to 5.7 min.", "BoltzTraP2, band interpolation and Boltzmann transport (16 atoms, 6 bands, 608 irreducible k-points): 36 s on 4 vCPUs (AMD EPYC).", "Together these used 93 vCPU-minutes."]}}